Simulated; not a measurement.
{"formula": "ScOBr", "space_group": "Pmmn", "property": "spin–orbit splittings at the band edges", "method": {"name": "r²SCAN with spin–orbit coupling", "program": "dft", "known_error": "In our tests on 11 semiconductors with no atom heavier than tellurium, r²SCAN's split-off energies were typically 5% under the measured ones (in Carrier and Wei, arXiv:cond-mat/0403409), while its gaps are usually too narrow, and its spin splittings have had only one test against measurement (Sakano et al., arXiv:1205.3005)."}, "notes": ["The bands, and so the gap, were made self-consistent with spin–orbit coupling, with no atom moved.", "The crystal has an inversion, which with time reversal keeps every level twofold, so no band's spins are split.", "Coordinates of k are in the reciprocal axes of the conventional cell.", "The remaining notes are on the crystal's structure and ground state.", "The gap in r²SCAN+rVV10 is typically 20 to 30% too narrow, by our tests."], "caution": "The crystal's structure or ground state is in some doubt; see the notes after the results.", "structure": {"origin_choice": 2, "cell": {"a": 3.547, "b": 3.936, "c": 8.656}, "sites": [["Sc", "2a", 0.25, 0.25, 0.1066], ["O", "2b", 0.25, 0.75, 0.0319], ["Br", "2b", 0.25, 0.75, 0.6654]], "relaxed_in": "r²SCAN+rVV10", "starting_structure": "a measured one from the Crystallography Open Database"}, "values": {"r²SCAN_gap_without_the_coupling_eV": 3.76, "r²SCAN_gap_with_the_coupling_eV": 3.74, "valence_top_at": "near k = (0.42, 0, 0)", "conduction_bottom_at": "Γ", "valence_spin_splitting_meV": 0, "valence_spin_splitting_coefficient_α_eV_Å": 0, "conduction_spin_splitting_meV": 0, "conduction_spin_splitting_coefficient_α_eV_Å": 0}, "ground_state": {"method": "r²SCAN+rVV10", "program": "dft", "energy_above_hull_meV_per_atom": 0, "magnetic_order": "none"}, "notes_on_the_results": {"notes": ["Without the coupling, neither edge is a threefold level that lies clear of the other bands, so no split-off energy is given.", "The remaining notes are on the crystal's structure and ground state.", "Learned potentials relaxed some other structures of this formula and put them higher, and DFT didn't calculate them, so one may still be lower."]}, "run_times": {"this_property": ["r²SCAN single point, 2 runs (6 atoms): 5 s (80 k-points) and 8 s (336 k-points) on 4 vCPUs (AMD EPYC).", "r²SCAN single point with band energies, 2 runs (6 atoms, 80 k-points): 5 s (bands at 11 k-points) and 10 s (bands at 121 k-points) on 4 vCPUs (AMD EPYC).", "r²SCAN+SOC single point with band energies (6 atoms, 80 k-points, with a search for the band edges over many further k-points): 6 s on 16 vCPUs (AMD EPYC).", "Together these used 3.5 vCPU-minutes."]}}